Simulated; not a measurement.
{"formula": "Ru2SnGe", "space_group": "P4/mmm", "property": "Mössbauer parameters", "of": {"nucleus": "119Sn"}, "method": {"name": "r²SCAN", "program": "dft", "known_error": "In our tests its isomer shifts missed 27 measured ones by 0.12 mm/s on average, and its splittings were typically a quarter off, and too large for tin(II)."}, "notes": ["The parameters are for atoms at rest. Velocities are for the γ ray of 23.87 keV. The splitting has the sign of eQVzz, for the excited level's tabulated quadrupole moment Q of −132 mb (Stone, IAEA, INDC(NDS)-0833, 2021).", "The isomer shift is against CaSnO₃ or SnO₂, from the density at the nucleus by a straight line that is fitted to the measured shifts of 27 sites. How well it ranks similar crystals hasn't been tested.", "Spin–orbit coupling is left out, which can move the gradients at and beside Sn. In our tests it moved some heavy elements' by next to nothing, and Bi's in Bi₂Se₃ by over half."], "values": {"sites": {"Sn": {"isomer_shift_mm_per_s": 1.45, "quadrupole_splitting_mm_per_s": 0.14, "Vzz_1e21_V_per_m2": -1.69, "asymmetry": 0, "Vzz_axis": "along c"}}}, "structure": {"cell": {"a": 3.094, "c": 6.302}, "sites": [["Ru", "2g", 0, 0, 0.2686], ["Sn", "1c", 0.5, 0.5, 0], ["Ge", "1d", 0.5, 0.5, 0.5]], "relaxed_in": "r²SCAN", "starting_structure": "a calculated one from the Alexandria database"}, "ground_state": {"method": "r²SCAN", "program": "dft", "energy_above_hull_meV_per_atom": 92, "magnetic_order": "none"}, "notes_on_the_results": {"notes": ["By Löwdin's projections, Sn's valence shell holds 1.21 s and 2.56 p electrons, of which the p orbital along the axis of Vzz holds 0.86 electrons, and the two across it 0.85 each on average. These counts move charge from anions to cations, so they compare only between sites with like neighbours, and to about 0.03 electron. In our tests an imbalance of under 0.2 electron followed the gradient poorly. In a few test crystals an s electron was worth about +3.6 mm/s of shift, and a p electron −0.4."]}, "run_times": {"this_property": ["r²SCAN single point with electric field gradients (4 atoms, 16,224 k-points): 9 s on 16 vCPUs (AMD EPYC).", "r²SCAN single point with electric field gradients (4 atoms, 6,084 k-points): 31 s on 4 vCPUs (Intel Xeon).", "r²SCAN single point (4 atoms, 3,388 k-points): 33 s on 4 vCPUs (Intel Xeon).", "Together these used 6.7 vCPU-minutes."]}}